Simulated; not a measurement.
{"formula": "Ba4SrGa5Sn", "space_group": "P-6m2", "property": "surface energy and work function", "of": {"face": "(0 0 0 1)", "terminations": ["half a plane of Ba, with BaGa at 1.35 Å beneath it as cut", "half a plane of Ba, with SrSn at 2.21 Å beneath it as cut"]}, "method": {"name": "r²SCAN on a slab", "program": "dft", "known_error": "In our r²SCAN tests, work functions were 0.2 eV too low on average and up to 0.7 (37 faces of 16 crystals), and five elements' mean surface energies within 21% of measurement; compounds' are untested."}, "notes": ["The surface stress is rough: in our test on one face of a metal, it went from 0.8 to 1.9 N/m with the mesh and the thickness.", "The cut leaves half of one plane on each side, and a face that ends in a whole plane can have very different values.", "The cut breaks 9.8 Ba–Ga (3.58 to 3.69 Å), 8.1 Ba–Sn (3.59 to 4.09 Å), 6.5 Ba–Ba (3.70 to 4.43 Å), 4.9 Ba–Sr (4.09 Å) and 3.3 Sr–Ga (3.55 Å) bonds per nm², for the two new faces together.", "The slab's two sides differ, so its energy and stress are their means, and any pair of numbers is in the order of the terminations.", "The slab is bare and stoichiometric. A learned potential (PET-OMat) chose its cut and starting positions, from which r²SCAN relaxed it, with its middle held. A reconstruction may have been missed, and no other thickness was tried.", "The values leave out spin–orbit coupling."], "structure": {"cell": {"a": 5.958, "c": 10.861}, "sites": [["Ba", "2g", 0, 0, 0.3302], ["Ba", "2h", "1/3", "2/3", 0.204], ["Sr", "1e", "2/3", "1/3", 0], ["Ga", "2i", "2/3", "1/3", 0.3269], ["Ga", "3k", 0.485, 0.515, 0.5], ["Sn", "1a", 0, 0, 0]], "relaxed_in": "r²SCAN", "starting_structure": "a calculated one from the Open Quantum Materials Database", "slab": {"atoms": 22, "thickness_A": 10.9, "surface_cell": {"a": 5.96, "b": 10.32, "gamma": 90.0}}}, "values": {"mean_surface_energy_J_per_m2": 0.55, "work_function_eV": [2.3, 2.15], "mean_tensile_surface_stress_averaged_over_directions_N_per_m": 0.6, "outer_atoms_move_out_from_slab_middle_A": [{"Ba": -0.27}, {"Ba": -0.37}]}, "ground_state": {"method": "r²SCAN", "program": "dft", "energy_above_hull_meV_per_atom": 12, "magnetic_order": "none"}, "notes_on_the_results": {"notes": ["Another cut of this face gives 0.6 J/m², as the mean of its two sides."]}, "run_times": {"this_property": ["The learned potential PET-OMat, first guess at the structure, which DFT may not use (11 atoms): 7 s on 4 vCPUs (AMD EPYC).", "The learned potential PET-OMat, screening and relaxations of candidate slabs, 3 runs (at most 112 atoms): from 61 s (1 face) to 3.9 min (12 faces) on 16 vCPUs, summing to 6.6 min.", "r²SCAN relaxation in a fixed cell, 6 runs (cell with vacuum): from 18 s (11 atoms, 49 k-points, 4 steps) to 3.2 min (33 atoms, 21 k-points, 6 steps) on 16 vCPUs, summing to 7.3 min.", "r²SCAN single point, 2 runs (11 atoms): 54 s (100 k-points, cell with vacuum) and 70 s (600 k-points) on 4 vCPUs (Intel Xeon).", "r²SCAN single point, 8 runs: from 56 s (22 atoms, 50 k-points, cell with vacuum) to 3.2 min (33 atoms, 50 k-points, cell with vacuum) on 16 vCPUs, summing to 14 min.", "Together these used 7.6 vCPU-hours.", "These runs were for 6 cuts of its faces together."]}}